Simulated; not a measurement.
{"formula": "AuGa2", "space_group": "Fm-3m", "property": "plasma frequency and Fermi velocity", "method": {"name": "r²SCAN", "program": "The DFT code and BoltzTraP2 26.3.1", "known_error": "In our tests on 28 metals, its plasma frequencies missed the measured ones by 13% in the median and were mostly too high, most of all in the magnets Fe and FeSn, at 1.7 and 2.6 times the measured."}, "notes": ["BoltzTraP2 interpolated the bands from 120 irreducible k-points. The sums over the Fermi surface are at 300 K, without spin–orbit coupling. The plasma frequency is Drude's, unscreened. All electrons are taken to have one mean free path λ, which isn't calculated. Correlations that make electrons heavier are left out."], "values": {"plasma_frequency_eV": 7.89, "rms_fermi_velocity_1e5_m_per_s": 12.5, "resistivity_times_mean_free_path_1e-16_ohm_m2": 10.4}, "structure": {"cell": {"a": 6.099}, "sites": [["Au", "4a", 0, 0, 0], ["Ga", "8c", 0.25, 0.25, 0.25]], "relaxed_in": "r²SCAN", "starting_structure": "a measured one from the Crystallography Open Database"}, "ground_state": {"method": "r²SCAN", "program": "dft", "energy_above_hull_meV_per_atom": 0, "magnetic_order": "none"}, "run_times": {"this_property": ["r²SCAN single point with band energies, 3 runs (3 atoms, 9×9×9 k-mesh): from 2 s (bands at 56 k-points) to 3 s (bands at 320 k-points) on 4 vCPUs (AMD EPYC), summing to 7 s.", "BoltzTraP2, band interpolation and Boltzmann transport, 2 runs (3 atoms, 4 bands): 8 s (56 irreducible k-points) and 10 s (120 irreducible k-points) on 4 vCPUs (Intel Xeon).", "Together these used 1.7 vCPU-minutes."]}}